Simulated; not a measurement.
{"formula": "C10H6F3LiN6", "space_group": "P-1", "property": "band gap", "method": {"name": "HSE06, without phonons or spin–orbit coupling, but for the values that name the coupling", "program": "dft", "known_error": "In our tests on crystals of molecules or rare-gas atoms, HSE06's gap was 2 to 4.6 eV narrower than our G₀W₀'s and 3.8 narrower than one measured band gap, though 0.3 above one edge of absorption."}, "notes": ["Coordinates of k are in the reciprocal axes of the conventional cell."], "values": {"band_gap_eV": 4.57, "gap_type": "direct", "valence_top_at": "Γ", "conduction_bottom_at": "Γ", "least_direct_gap_eV": 4.57, "band_gap_with_spin_orbit_eV": 4.57}, "structure": {"cell": {"a": 8.336, "b": 8.564, "c": 10.082, "alpha": 99.86, "beta": 100.43, "gamma": 114.91}, "sites": [["Li", "2i", 0.2334, 0.4598, 0.256], ["C", "2i", 0.1422, 0.8826, 0.4746], ["C", "2i", 0.1643, 0.6044, 0.7501], ["C", "2i", 0.1582, 0.0604, 0.8575], ["C", "2i", 0.1985, 0.2073, 0.9741], ["C", "2i", 0.2931, 0.8315, 0.1439], ["C", "2i", 0.3178, 0.0096, 0.5643], ["C", "2i", 0.3365, 0.6004, 0.7574], ["C", "2i", 0.3591, 0.2719, 0.4692], ["C", "2i", 0.4133, 0.1896, 0.5644], ["C", "2i", 0.4354, 0.8599, 0.2718], ["N", "2i", -0.0039, 0.788, 0.3992], ["N", "2i", 0.0263, 0.6064, 0.7455], ["N", "2i", 0.2309, 0.3244, 0.068], ["N", "2i", 0.3112, 0.3357, 0.3886], ["N", "2i", 0.4169, 0.9797, 0.6696], ["N", "2i", 0.4276, 0.727, 0.3286], ["H", "2i", 0.036, 0.9412, 0.8556], ["H", "2i", 0.1315, 0.0959, 0.7597], ["H", "2i", 0.2736, 0.0301, 0.8668], ["H", "2i", 0.331, 0.5303, 0.6544], ["H", "2i", 0.3587, 0.5291, 0.833], ["H", "2i", 0.4489, 0.7367, 0.7883], ["F", "2i", 0.1511, 0.6671, 0.1035], ["F", "2i", 0.2267, 0.9504, 0.1632], ["F", "2i", 0.3665, 0.8562, 0.0348]], "relaxed_in": "r²SCAN+rVV10", "starting_structure": "a measured one from the Crystallography Open Database"}, "ground_state": {"method": "r²SCAN+rVV10", "program": "dft", "energy_above_hull_meV_per_atom": 373, "band_gap_eV": 3.75, "magnetic_order": "none"}, "notes_on_the_results": {"notes": ["The valence bands are as high at the zone-boundary point k = (0, 0.5, 0), to within 0.01 eV.", "Spin–orbit coupling doesn't change the gap in r²SCAN on this structure, and so is taken not to change HSE06's.", "The remaining notes are on the crystal's structure and ground state.", "Its volume ends 7% smaller than in the measured structure from which it began. The calculation leaves out thermal and zero-point expansion."]}, "run_times": {"this_property": ["HSE06 single point with band energies (52 atoms, 12 k-points, bands at 6 k-points): 23 s on 32 vCPUs (Intel Xeon).", "r²SCAN single point, 2 runs (52 atoms): 17 s (18 k-points) and 28 s (75 k-points) on 16 vCPUs (Intel Xeon).", "r²SCAN single point with band energies, 2 runs (52 atoms, 18 k-points): 12 s (bands at 30 k-points) and 28 s (bands at 97 k-points) on 16 vCPUs.", "r²SCAN+SOC single point with band energies (52 atoms, 18 k-points, with a search for the band edges over many further k-points): 30 s on 16 vCPUs (Intel Xeon).", "Together these used 43 vCPU-minutes.", "Of these, the runs added for a study of the band edges with spin–orbit coupling (methods run: r²SCAN, r²SCAN+SOC) used 31 vCPU-minutes.", "A calculation may also rest on runs that weren't added for it."]}}